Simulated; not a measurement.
{"fragment": "SiH3SiH2", "formula": "Si2H5", "face": "tetragonal WSi₂(112)", "about": "Part of a network of reactions for the thermal atomic layer deposition of WSi2 on itself. The slab was cut from the crystal at rev-vdW-DF2's lattice (a = 3.226, c = 7.858 Å), and is 8.4 Å thick, with its lowest 57% of atoms held and Si outermost. In rev-vdW-DF2 it had the lowest surface energy of 19 endings of 9 low-index faces that aren't polar, each in its smallest cell, at chemical potentials midway between those of the film's equilibria with its two neighbouring solids. In rev-vdW-DF2's tests of this slab with Cl, CO and an adatom, a finer k-mesh than the energies' moved an energy of adsorption by up to 0.005 eV (0.3%), a wider cell (where the site was the same) by 0.04 eV (2.4%), and more held layers by 0.09 eV (5.5%), where the percentages are of those energies' mean size. Its outer atoms shift off their symmetric places, in patterns that lie within 0.02 eV a cell of one another. The film is taken to be this form of the crystal, though it may grow in another, or be amorphous.", "method": "Plane-wave PAW DFT. rev-vdW-DF2 made the structures and vibrations, from starts that learned potentials proposed, and r²SCAN+rVV10, optB88-vdW and RPBE are single points on those structures. optB88-vdW is close kin to rev-vdW-DF2, so their agreement shows little, and RPBE has no dispersion, so it binds large fragments too weakly. A star marks what is adsorbed. Each fragment is alone in its cell on a clean face, where a film that grows is crowded and rough. Energies are electronic, with no zero-point energy unless they say so. The slab is W24Si60, with its lowest 48 atoms held, in a cell of 1.24 nm² by 25 Å, with a dipole correction. Its k-mesh is 2×2 shifted for structures and 3×3 for energies, which are extrapolated from a Gaussian smearing of 0.2 eV. Each energy had a search for lower electronic states. rev-vdW-DF2's also tested for a magnet, and the other methods have spin only where it found one. Free molecules and solids were relaxed in rev-vdW-DF2 too, in cells and meshes of their own, and each method has one cutoff for them and the slab. Atoms count as bonded within 1.22 times the sum of their covalent radii plus 0.1 Å, and hollows of different stacking aren't told apart. Wavenumbers are with the slab held still, so by the reduced mass the stretch of a bond to one of its atoms is too low, by up to about half where that atom is much the lighter.", "search": "The learned potential PET-MAD relaxed 40 starts, which were made by docking it at random sites. It then tried 16 changes to the lowest. Another learned potential relaxed 96 more starts. DFT relaxed 5 of the proposed structures.", "known_errors": ["Against 9 binding energies of H, O and small molecules on Ru, Rh and Ir, derived from measurements, the mean absolute error was 0.33 eV (29% of the mean size) in rev-vdW-DF2, 0.49 (43%) in r²SCAN+rVV10, 0.33 (29%) in optB88-vdW and 0.29 (25%) in RPBE. In rev-vdW-DF2, all of them were too strong. RPBE's error is mostly that of NH₃ and two alkanes, which it binds too weakly or not at all. In rev-vdW-DF2, 7 differences between them of over 0.2 eV (0.61 on average) were 25% off, and 100% had the right sign. So rev-vdW-DF2 missed our pass mark (0.2 eV and 25%, with differences under 50% off and 85% right in sign). Trends between faces are barely tested. No measured case had a halogen, a precursor or a large ligand, or was on Mo or a compound.", "A random 75 early fragments were searched again, about three times as hard and from another seed. In rev-vdW-DF2 that found a state over 0.1 eV lower (3% of a mean formation energy) in 6 of them, by at most 0.8 eV. The larger ones among them had had about 50 to 65 starts on PET-MAD, where later ones have 112."], "first_starts_that_became_something_else_on_PET-MAD": {"SiH3SiH* + H*": 5, "SiH2SiH* + 2 H*": 1}, "formation_energy_eV": {"reaction": "2 SiH4(g) → SiH3SiH2* + 1.5 H2(g)", "rev-vdW-DF2": -0.96, "r²SCAN+rVV10": -1.01, "optB88-vdW": -0.98, "RPBE": -0.41, "range": "0.60 eV, 71% of their mean size (0.05 eV without RPBE)", "signs": "agree"}, "in_rev-vdW-DF2": {"bonded": "Si to 1 Si", "bonds_to_the_slab_Å": {"Si1–Si(s)": [2.35]}, "own_bonds_Å": {"Si1–H2": 1.5, "Si1–H3": 1.5, "Si1–Si4": 2.35, "Si4–H5": 1.5, "Si4–H6": 1.5, "Si4–H7": 1.5}, "bader_charge_e": 0.03, "bader_charges_e": {"Si1": 1.32, "H2": -0.64, "H3": -0.64, "Si4": 1.93, "H5": -0.65, "H6": -0.65, "H7": -0.64}, "work_function_eV": {"clean": 4.63, "with_it": 4.6}, "largest_move_of_a_slab_atom_Å": 0.11, "wavenumbers_cm-1": "42 50 68 95 143 269 337 417 472 481 640 648 834 879 902 911 2106 2120 2126 2136 2147", "poses_and_their_eV_above_it_on_the_structures_mesh": [["Si to 1 Si", 0.0], ["Si to 1 Si", 0.02]], "structure_Å": "Si1 0.00 0.00 2.45; H2 1.43 0.02 2.89; H3 -0.67 -1.19 3.07; Si4 -1.05 1.99 3.12; H5 -0.49 3.14 2.33; H6 -2.52 1.91 2.85; H7 -0.85 2.27 4.57; Si(s) -0.01 -0.11 0.10"}, "run_times": ["a search for a fragment's poses with the learned potential PET-MAD (91 atoms): 154 s on 16 vCPUs (AMD EPYC).", "relaxations with a learned potential, and not DFT (91 atoms): 13 s on one shared H100.", "rev-vdW-DF2 relaxation of a slab, 6 runs (84 to 91 atoms): 26 to 196 s each on 16 vCPUs (AMD EPYC).", "rev-vdW-DF2 single point on a slab, with a search for lower electronic states, 3 runs (84 to 91 atoms): 16 to 288 s each on 16 vCPUs (AMD EPYC).", "r²SCAN+rVV10 single point on a slab, with a search for lower electronic states, 2 runs (84 to 91 atoms): 82 to 151 s each on 16 vCPUs (AMD EPYC).", "optB88-vdW single point on a slab, with a search for lower electronic states, 2 runs (84 to 91 atoms): 29 to 51 s each on 16 vCPUs (AMD EPYC).", "RPBE single point on a slab, with a search for lower electronic states, 2 runs (84 to 91 atoms): 19 to 33 s each on 16 vCPUs (AMD EPYC).", "rev-vdW-DF2 force constants of an adsorbate by finite differences in the DFT code, 2 runs (91 atoms): 383 to 400 s each on 16 vCPUs (AMD EPYC)."]}